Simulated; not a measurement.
{"formula": "Fe5Ni6Zn", "space_group": "Immm", "property": "relaxed structure and formation energy", "method": {"name": "r²SCAN", "program": "dft", "known_error": "On magnetic metals in our tests, it missed measured formation enthalpies by 0.08 eV per atom and volumes by 2% on average. Its competing phases and elements may have used any of our builds. Put on one zero, their energies agreed within 0.13 meV per atom in nine of ten, but about one magnetic run in fifty ended in another state."}, "notes": ["A learned potential took the relaxation's first steps, and DFT finished it. No distortion of lower symmetry was looked for, except any that an order of spins or orbitals brings, so the crystal may be unstable against one.", "The hull is built from a list of measured and predicted phases of these elements, in the same method. Most of those were relaxed by a learned potential and then loosely by DFT, which in a few left the potential's cell as it was.", "In our tests the cohesive energies of 22 transition metals missed by 0.4 eV per atom on average, and a compound carries its elements' errors in proportion.", "The states at the Fermi level are averaged over about 0.1 eV.", "A label such as Fe1 counts that element's sites, in the structure's order.", "The formation energy is relative to ferromagnetic bcc Fe, ferromagnetic fcc Ni and hcp Zn.", "Our list of phases has no other structure of this formula, so none was compared.", "r²SCAN puts the magnetic metals Cr, Fe and Co too low in energy beside many of their compounds, so one that has been made can seem unstable, most of all where that element is among its competing phases. In our tests, the formation energies of CoSb, Co₂P, Zr₂Co, HfCo₂, FeGe, FeSi and Cr₃Si lay about 0.1 to 0.2 eV per atom above measured ones, but those of Pt's alloys with Cr or Fe (CrPt₃, FePt, FePt₃ and Fe₃Pt) lay about as far below.", "r²SCAN can give a metal moments that are too large, or that the real one lacks, and can choose the wrong order."], "structure": {"cell": {"a": 3.603, "b": 6.927, "c": 10.852}, "sites": [["Fe", "2a", 0, 0, 0], ["Fe", "4i", 0, 0, 0.3266], ["Fe", "4j", 0.5, 0, 0.1604], ["Ni", "4h", 0, 0.243, 0.5], ["Ni", "8l", 0, 0.2525, 0.1682], ["Zn", "2d", 0.5, 0, 0.5]], "relaxed_in": "r²SCAN", "before_relaxation": {"source": "a calculated one from the Alexandria database", "space_group": "Immm", "cell": {"a": 3.592, "b": 7.114, "c": 10.739}, "sites": [["Fe", "2a", 0, 0, 0], ["Fe", "4i", 0, 0, 0.327], ["Fe", "4j", 0.5, 0, 0.1654], ["Ni", "4h", 0, 0.2507, 0.5], ["Ni", "8l", 0, 0.2495, 0.1681], ["Zn", "2d", 0.5, 0, 0.5]]}}, "values": {"formation_energy_eV_per_atom": -0.104, "energy_above_hull_meV_per_atom": 25, "cohesive_energy_eV_per_atom": 4.5, "band_gap_eV": 0.0, "states_at_fermi_level_per_eV_per_atom": 0.57, "unenhanced_sommerfeld_coefficient_mJ_per_K2_per_mol_of_atoms": 1.35, "density_g_per_cm3": 8.54, "volume_Å3_per_atom": 11.28, "magnetic_order": "ferromagnetic", "kind_of_order_is_decided_in_this_method": true, "net_moment_μB_per_formula_unit": 18.31, "dimensions_of_bonding": 3, "is_polar": false, "nearest_neighbours_Å": {"Fe–Ni": 2.45, "Ni–Zn": 2.47, "Fe–Fe": 2.51}, "neighbours": {"Fe1": "4 Fe at 2.51 Å and 8 Ni at 2.53 Å [cuboctahedron]", "Fe2": "8 Ni (2 at 2.45, 4 at 2.49 and 2 at 2.52 Å), 2 Fe at 2.55 Å and 2 Zn at 2.60 Å [cuboctahedron]", "Fe3": "8 Ni (2 at 2.49, 4 at 2.51 and 2 at 2.53 Å) and 4 Fe (2 at 2.51 and 2 at 2.55 Å) [cuboctahedron]", "Ni1": "2 Zn at 2.47 Å, 6 Fe (2 at 2.49, 2 at 2.52 and 2 at 2.53 Å) and 4 Ni at 2.56 Å [cuboctahedron]", "Ni2": "7 Fe at 2.45 to 2.53 Å, 1 Zn at 2.50 Å and 4 Ni (2 at 2.53 and 2 at 2.56 Å) [cuboctahedron]", "Zn": "8 Ni (4 at 2.47 and 4 at 2.50 Å) and 4 Fe at 2.60 Å [cuboctahedron]"}, "shortest_distances_of_other_pairs_Å": {"Zn–Zn": 3.6}, "lowest_mixture_of_other_formulas": [{"formula": "FeNi", "space_group": "P4/mmm", "share_of_atoms": 0.833, "formation_energy_eV_per_atom": -0.105, "structure_is_from": "the Materials Project"}, {"formula": "NiZn", "space_group": "P4/mmm", "share_of_atoms": 0.167, "formation_energy_eV_per_atom": -0.254, "structure_is_from": "the Materials Project"}], "energy_above_that_mixture_meV_per_atom": 25}, "run_times": {"relaxation_and_ground_state": ["The learned potential PET-OMat, first guess at the structure, which DFT may not use (12 atoms): 7 s on 4 vCPUs (Intel Xeon).", "r²SCAN single point, 2 runs (12 atoms): 15 s (80 k-points, spin-polarised) and 18 s (324 k-points, light settings) on 4 vCPUs.", "r²SCAN single point, 29 runs (spin-polarised): from 8 s (12 atoms, 324 k-points, light settings) to 1.7 min (48 atoms, 120 k-points, light settings) on 16 vCPUs (AMD EPYC), summing to 14 min.", "r²SCAN relaxation, 4 runs (spin-polarised): from 17 s (12 atoms, 288 k-points, 6 steps) to 89 s (24 atoms, 180 k-points, 8 steps) on 16 vCPUs (AMD EPYC), summing to 3.4 min.", "r²SCAN single point with band energies (12 atoms, 675 k-points, bands at 263 k-points, spin-polarised): 30 s on 16 vCPUs (AMD EPYC).", "Together these used 4.7 vCPU-hours."]}}